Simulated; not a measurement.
{"defect": "a dangling bond on Ga, backed by two As and one O", "passivant": "Ge in place of the Ga", "place": "0.3 Å into the In₀.₅Ga₀.₅As from interface 2, the lower cation-terminated (001) face of In₀.₅Ga₀.₅As under Al₂O₃", "stack": "Al₂O₃ on cation-terminated In₀.₅Ga₀.₅As(001)", "series": ["one dangling bond's passivants (at H122, a dangling bond on Ga, backed by two As and one O) in a stack of Al₂O₃ on cation-terminated In₀.₅Ga₀.₅As(001), by the passivant", "Ge in place of the Ga on the dangling bonds in a stack of Al₂O₃ on cation-terminated In₀.₅Ga₀.₅As(001)"], "model": "The clean cell has 262 atoms and is 11.8 × 11.7 Å in the plane. It repeats 19 Å of In₀.₅Ga₀.₅As and 13 Å of amorphous Al₂O₃, with no vacuum. The cell is a periodic stack of 19 Å of In₀.₅Ga₀.₅As(001), at its own r²SCAN lattice in the plane, and 13 Å of amorphous Al₂O₃, of about 3.2 g/cm³. The alloy is ordered, with In and Ga in alternate planes that are normal to the interface. The channel's two faces have 19 In–O, 14 Ga–O and 2 Ga–H bonds. The film has just enough oxygen to close every shell. The learned potentials NEP89 and PET-MAD melted the film and cooled it over about 140 ps, with restraints that kept the faces' chosen bonds, the layers and a small dipole, and kept it from crystallising. It was chosen from several such quenches for a clean gap and a weak field in the channel, in r²SCAN. r²SCAN made and undid 12 defects in it, to let it settle, and relaxed its atoms and its period. A real interface has many local structures, and this is only one model. The disorder of so small a cell leaves a built-in field of about 0.5 V/nm in the film, in HSE06, which shifts its levels with depth.", "method": "Plane-wave PAW DFT in our DFT code, with waves that fade out about a cutoff of 510 eV and end at 561, the one k-point (¼, ¼, ¼) and 0.01 eV of Gaussian smearing. The meta-GGA r²SCAN and the screened hybrid HSE06 each relaxed all the atoms, at a fixed lattice. The learned potential PET-MAD, which knows no charge, relaxed 11 starts of the bare defect and 16 with the passivant, and proposed their forms. Rough neutral single points, and then the relaxed states' orbitals, suggested which charges could be stable with the Fermi level between about -1.6 and 2.5 eV on HSE06's scale below. No charge past ±4 was tried, nor past ±2 in a cell that differs from the clean one only by an O atom or an added H. r²SCAN relaxed the likeliest forms, and any that were built by rule, with the charge +1, 0 or −1 when bare and +2, +1, 0, −1 or −2 with the passivant. HSE06 relaxed the lowest of them, and further starts. Each charge's lowest state was then solved again with a free spin and a search for lower electronic states. A charge counts only if it stays at the defect, and its periodic images are removed by this study's own solution of Komsa and Pasquarello's model for layered dielectrics. The single points are only of the charges that HSE06 holds. So small a cell can't show a shallow level. A layer's band edges are calculated apart, in the same functional on a k-mesh, and lined up by the potential at its inner atoms. They are the bulk material's, and lack a thin layer's confinement, though a monolayer's are those of the lone sheet. A crystal's have r²SCAN's shift from spin–orbit coupling, which nothing else has, and a glass's lie in the tails of its bands. No energy has vibrations or temperature.", "known_errors": "Against 10 measured activation energies of H₂'s reaction with dangling bonds and of the H's loss, with zero-point terms, HSE06 was 0.35 eV off on average (16% of their size). That missed our marks, but beat predicting no change between like cases. The others' mean misses were: HISS 0.36 eV (17%), r²SCAN 0.39 eV (18%). At the Si and Ge of a channel, its barriers counted from H₂ in the gas were on average 0.33 eV too low (21%), and its energies to free an H atom 0.48 eV too high (18%). Some of the measured barriers count from H₂ dissolved in the oxide, which could move that first error by 0.1 eV (6%) either way. Those are all in Si, SiGe, SiC or SiO₂, and no other material's, passivant's or step's energy was checked. r²SCAN's anharmonic X–H stretches were on average 2.6% from 12 measured ones, some of them on free surfaces. That failed our check, as it did no better between like cases than predicting no change. Against 10 measured levels of dangling bonds at Si and SiC under SiO₂, HSE06 was 0.58 eV off on average (28% of the gap). That failed our check, as it did no better between like cases than predicting no change. On Si its +1/0 levels were on average 0.31 eV too low (28%), and its 0/−1 levels 0.13 eV too high (12%). On SiC those of a C adatom over a second-layer C, which may not be the measured centre, were 2.01 eV too high (62%). Against 46 measured levels of main-group defects in bulk crystals, placed in the middle of such stacks' channels, HSE06 gave a value for 43, and was 0.13 eV off on average (7% of the gap). That missed our marks, but beat predicting no change between like cases. Against 24 measured levels of transition metals placed likewise, HSE06 was 0.18 eV off on average (13% of the gap). That passed our check. Against 9 measured levels in insulators, which are less surely assigned, HSE06 gave a value for 7, and was 0.54 eV off on average (8% of the insulator's calculated gap), mostly too low. That missed our marks, but beat predicting no change between like cases. Against 36 measured valence offsets at insulators, HSE06 was 0.73 eV off on average (36% of their size), mostly too low. That missed our marks, but beat predicting no change between like cases. HSE06's isotropic hyperfine couplings were a median of 22% from 9 measured ones. That missed our marks, but beat predicting no change between like cases. This stack's HSE06 barrier for holes from In₀.₅Ga₀.₅As into amorphous Al₂O₃, as a mean over its interfaces, is 0.50 eV (19%) under one laboratory's measurement. This stack's HSE06 barrier for electrons from the valence edge of In₀.₅Ga₀.₅As into amorphous Al₂O₃, as a mean over its interfaces, is 0.08 eV (2%) under the median of 2 laboratories' measurements. A 4×4 k-mesh moved r²SCAN's formation energies of seven defects by up to 0.03 eV (about 1%) in a stack on Si that is 12 Å wide, and a Si vacancy's by 0.18 eV (about 5%) in one of 11 Å. The search for forms had one round unless the method says two, and it can miss a lower one, above all in a glass. After one round, a harder search put some charge over 0.1 eV lower in r²SCAN in 18 of 70 random defects, by 0.55 eV on average (19% of those formation energies) and up to 1.3. After two, a third round did so in 8 of 50 others, by 0.47 eV on average (23% of those formation energies) and up to 1.0. A state with fewer than two unpaired electrons had our DFT code's light search for lower electronic states, and its standard one lowered none of 180 such states. In 139 defects, VASP's r²SCAN levels on the same structures differed by 0.02 eV on average (0.8% of the first layer's HSE06 gap). In 73 cases drawn at random, a wider search from another seed found a passivated form over 0.1 eV lower in r²SCAN for 21, by up to 3.44 eV (74% of its binding energy). In 69 cases, VASP's r²SCAN binding energy on the same structures differed by 0.03 eV on average (0.5%).", "notes": ["Where a charge has rebonded, that goes into its binding and reaction energies too.", "At a level outside the gap of In₀.₅Ga₀.₅As, one of the two charges would in time give its carrier to those bands. It stays at the defect here, since this thin cell's gap is wider or its own atoms hold it.", "Bare: In charge −1 it lies 0.8 Å into the amorphous Al₂O₃ from interface 2, the lower cation-terminated (001) face of In₀.₅Ga₀.₅As under Al₂O₃.", "With the passivant: In HSE06's charge +2, +1 and −2 every held start rebonded, so that the defect left the site at which it was made, or spread into the glass. A level to a charge that stayed includes that rearrangement, which needn't be undone when the carrier returns."], "conventions": "Edges, levels and orbitals count from each functional's own valence edge of In₀.₅Ga₀.₅As, where that layer comes nearest to the bare defect. A built-in field makes that edge vary with depth, which moves any energy that changes the charge. A binding energy is what it takes to remove the passivant, and a reaction energy is negative where passivation gives energy off. A solid element has its r²SCAN structure, a dense k-mesh, and no spin unless it's Cr, Mn, Fe, Co or Ni. A hybrid's energy for a metal is a doubtful zero, as the program often warned there of an unstable state, and its search lowered Co and Ni by 0.1 to 0.3 eV an atom. An energy at an edge or at mid-gap has the Fermi level there in In₀.₅Ga₀.₅As, and each defect in its lowest held charge. Atoms keep their numbers in the clean stack, added ones follow those, and z runs across the layers. Each near atom is at its periodic image nearest the defect, so a bond may cross the cell's edge. An IAO charge is an atom's charge in our DFT code's intrinsic atomic orbitals.", "band_edges_eV": {"HSE06": {"In₀.₅Ga₀.₅As": {"valence": 0.0, "conduction": 0.52}, "amorphous Al₂O₃": {"valence": -1.93, "conduction": 3.51}}, "HISS": {"In₀.₅Ga₀.₅As": {"valence": 0.0, "conduction": 0.84}, "amorphous Al₂O₃": {"valence": -2.41, "conduction": 4.09}}, "TASK": {"In₀.₅Ga₀.₅As": {"valence": 0.0, "conduction": 0.83}, "amorphous Al₂O₃": {"valence": -1.45, "conduction": 4.66}}, "r²SCAN": {"In₀.₅Ga₀.₅As": {"valence": 0.0, "conduction": 0.19}, "amorphous Al₂O₃": {"valence": -1.32, "conduction": 3.05}}, "G₀W₀ from HSE06, in the bulk crystal, on HSE06's scale, with no like correction to the defect's levels": {"known_error": "G₀W₀'s edges aren't shown to be better than the hybrids'. It has no vertex terms or vibrations, its gap of Si is 1.41 eV, or 26% over the 1.12 measured at room temperature, and a start from r²SCAN made seven crystals' gaps 6 to 15% narrower.", "In₀.₅Ga₀.₅As": {"valence": -0.53, "conduction": 0.14}}}, "reaction_energy_at_mid-gap_eV": {"exchanging atoms with Ge and α-Ga": {"HSE06": 0.97, "HISS": 1.12, "r²SCAN": 0.91}}, "effect on the gap of In₀.₅Ga₀.₅As": {"bare, it has the charge +1 across the gap, as a fixed charge or an ionised donor; with the passivant, it has a deep level in the gap, with a charge that has rebonded": ["HSE06", "HISS"], "bare, it has the charge +1 across the gap, as a fixed charge or an ionised donor; with the passivant, it is neutral across the gap": ["TASK", "r²SCAN"]}, "lowest_held_charges_as_the_Fermi_level_rises_through_that_gap": {"bare": {"HSE06": ["+1"], "HISS": ["+1"], "TASK": ["+1"], "r²SCAN": ["+1"]}, "passivated": {"HSE06": ["+2", "+1", "0"], "HISS": ["+2", "+1", "0"], "TASK": ["0"], "r²SCAN": ["0"]}}, "charge_transition_levels_eV": {"bare": {"+1/0, which are never the lowest together in HSE06": {"HSE06": 1.17, "HISS": 1.4, "TASK": 1.05, "r²SCAN": 0.87}, "+1/−1": {"HSE06": 1.04, "HISS": 1.29, "TASK": 1.03, "r²SCAN": 0.78}, "0/−1, which are never the lowest together in HSE06": {"HSE06": 0.91, "HISS": 1.18, "TASK": 1.01, "r²SCAN": 0.69}}, "passivated": {"+2/+1": {"HSE06": 0.11, "HISS": 0.21, "TASK": -0.19, "r²SCAN": -0.19}, "+1/0": {"HSE06": 0.12, "HISS": 0.27, "TASK": -0.08, "r²SCAN": -0.1}, "0/−1, which are never the lowest together in HSE06": {"HSE06": 1.95, "HISS": 2.11, "TASK": 1.73, "r²SCAN": 1.6}, "0/−2": {"r²SCAN": 1.15}}}, "agreement_of_the_functionals": {"all_give_the_reaction_with_the_elements_one_sign": true}, "bare_at_mid-gap_in_HSE06": [{"charge": "+1", "net_spin_moment_mu_B": 0, "atoms": [{"atom": "Ga2", "bonds_angstrom": {"O118": 1.803, "As9": 2.421, "As10": 2.498}, "bond_angles_degrees": [106.8, 119.2, 129.4], "iao_charge": 0.62, "iao_charge_in_the_clean_stack": 0.48}], "largest_move_of_a_host_atom_angstrom": {"within 5 Å": 0.54, "beyond": 0.13}, "included_correction_for_periodic_images_eV": 0.05}], "passivated_in_HSE06": [{"charge": "+2", "net_spin_moment_mu_B": 0, "atoms": [{"atom": "Ge263", "bonds_angstrom": {"O118": 1.775, "O121": 1.936, "As9": 2.42, "As10": 2.664}, "bond_angles_degrees": [83.8, 94.7, 107.8, 111.9, 113.1, 140.4], "iao_charge": 0.92}, {"atom": "In1", "bonds_angstrom": {"O251": 2.078, "O119": 2.092, "As16": 2.588, "As9": 2.67}, "bond_angles_degrees": [86.7, 98.1, 100.4, 115.1, 116.1, 137.8], "iao_charge": 0.83, "iao_charge_in_the_clean_stack": 0.89}, {"atom": "O121", "bonds_angstrom": {"Al258": 1.835, "Al197": 1.868, "Ge263": 1.936}, "bond_angles_degrees": [90.9, 123.1, 126.6], "iao_charge_in_the_clean_stack": -0.89}], "new_bonds_angstrom": {"As9–Ge263": 2.42, "As10–Ge263": 2.66, "O118–Ge263": 1.78, "O121–Ge263": 1.94, "O165–Al213": 2.05, "Al220–O228": 2.05}, "broken_bonds_angstrom": {"In1–O121": 3.22}, "largest_move_of_a_host_atom_angstrom": {"within 5 Å": 0.66, "beyond": 0.51}, "localised_orbitals": [{"eV": 0.54, "spin": "both", "filling": 0.0, "share_on_the_near_atoms": 0.54, "largest_shares": {"Ge263": 0.17, "As10": 0.13, "As9": 0.09, "In7": 0.07}}], "included_correction_for_periodic_images_eV": 0.19}, {"charge": "+1", "net_spin_moment_mu_B": 1, "atoms": [{"atom": "Ge263", "bonds_angstrom": {"O118": 1.799, "O121": 2.056, "As9": 2.5}, "bond_angles_degrees": [82.5, 89.7, 100.4], "iao_charge": 0.76}, {"atom": "In1", "bonds_angstrom": {"O119": 2.086, "O251": 2.093, "As16": 2.616, "As9": 2.645}, "bond_angles_degrees": [86.8, 98.7, 101.4, 109.6, 111.7, 143.9], "iao_charge": 0.84, "iao_charge_in_the_clean_stack": 0.89}, {"atom": "O121", "bonds_angstrom": {"Al258": 1.821, "Al197": 1.826, "Ge263": 2.056}, "bond_angles_degrees": [88.4, 109.9, 127.8], "iao_charge": -0.84, "iao_charge_in_the_clean_stack": -0.89}], "new_bonds_angstrom": {"As9–Ge263": 2.5, "O118–Ge263": 1.8, "O121–Ge263": 2.06}, "broken_bonds_angstrom": {"In1–O121": 2.87}, "largest_move_of_a_host_atom_angstrom": {"within 5 Å": 0.44, "beyond": 0.28}, "hirshfeld_spins": {"Ge263": 0.29, "As10": 0.21, "As9": 0.11, "O121": 0.06}, "hyperfine_couplings_MHz": [{"atom": "As10", "isotope": "As-75", "isotropic": 483.3, "principal_values": [410.8, 417.2, 621.7]}, {"atom": "Ge263", "isotope": "Ge-73", "isotropic": -419.0, "principal_values": [-442.7, -408.4, -406.0]}, {"atom": "As9", "isotope": "As-75", "isotropic": 22.1, "principal_values": [-23.3, -20.3, 109.9]}, {"atom": "Ga20", "isotope": "Ga-69", "isotropic": 84.9, "principal_values": [76.2, 78.1, 100.5]}], "localised_orbitals": [{"eV": -0.43, "spin": "up", "filling": 1.0, "share_on_the_near_atoms": 0.64, "largest_shares": {"Ge263": 0.2, "As10": 0.19, "As9": 0.09, "O121": 0.04}}, {"eV": 0.55, "spin": "down", "filling": 0.0, "share_on_the_near_atoms": 0.69, "largest_shares": {"Ge263": 0.24, "As10": 0.16, "As9": 0.11, "Ga20": 0.05}}], "included_correction_for_periodic_images_eV": 0.05}, {"charge": "0", "net_spin_moment_mu_B": 0, "atoms": [{"atom": "Ge263", "bonds_angstrom": {"O118": 1.833, "As9": 2.613}, "bond_angles_degrees": [91.6], "iao_charge": 0.59}], "new_bonds_angstrom": {"As9–Ge263": 2.61, "O118–Ge263": 1.83}, "largest_move_of_a_host_atom_angstrom": {"within 5 Å": 0.11, "beyond": 0.06}, "localised_orbitals": [{"eV": -0.29, "spin": "both", "filling": 1.0, "share_on_the_near_atoms": 0.63, "largest_shares": {"Ge263": 0.22, "As10": 0.17, "As9": 0.1, "O118": 0.04}}], "included_correction_for_periodic_images_eV": -0.01, "near_atoms_angstrom": {"Ge263": [0.0, 0.0, 0.0], "O118": [-1.63, -0.21], "O121": [-1.6, -1.31], "As9": [-0.91, -1.49, 1.95], "Al197": [-2.51, -0.28, -1.26], "As10": [1.77, 1.48, 1.71], "O249": [0.04, 0.05, -3.03], "Al258": [0.02, -1.83, -2.52], "O262": [1.85, -2.74], "In1": [-2.21, -3.12, 0.32], "Al142": [1.8, -0.09, -3.5], "In17": [-2.54, 0.04, 3.28], "O227": [-3.2, 0.74, -2.56], "O236": [0.65, -3.61, -2.11], "O126": [-4.06, -1.11, -0.68], "O153": [3.21, 0.85, -2.76], "O183": [-1.14, 2.69, -3.24]}}, {"charge": "−1", "net_spin_moment_mu_B": 1, "atoms": [{"atom": "Ge263", "bonds_angstrom": {"As9": 2.513, "As10": 2.52}, "bond_angles_degrees": [105.8], "iao_charge": 0.07}], "new_bonds_angstrom": {"In3–O118": 2.17, "As9–Ge263": 2.51, "As10–Ge263": 2.52, "O118–Al225": 2.06}, "largest_move_of_a_host_atom_angstrom": {"within 5 Å": 1.1, "beyond": 0.3}, "hirshfeld_spins": {"Ge263": 0.51, "In5": 0.09}, "hyperfine_couplings_MHz": [{"atom": "In21", "isotope": "In-115", "isotropic": 153.4, "principal_values": [143.3, 147.0, 170.1]}, {"atom": "In5", "isotope": "In-115", "isotropic": 96.1, "principal_values": [60.2, 63.7, 164.2]}, {"atom": "As13", "isotope": "As-75", "isotropic": 96.0, "principal_values": [80.0, 80.8, 127.1]}, {"atom": "Ge263", "isotope": "Ge-73", "isotropic": -47.2, "principal_values": [-101.0, -20.6, -20.1]}], "localised_orbitals": [{"eV": 0.45, "spin": "up", "filling": 1.0, "share_on_the_near_atoms": 0.78, "largest_shares": {"Ge263": 0.45, "In5": 0.08}}, {"eV": 1.77, "spin": "down", "filling": 0.0, "share_on_the_near_atoms": 0.52, "largest_shares": {"Ge263": 0.25, "In5": 0.09, "As13": 0.04}}], "included_correction_for_periodic_images_eV": 0.05}, {"charge": "−2", "net_spin_moment_mu_B": 0, "atoms": [{"atom": "Ge263", "bonds_angstrom": {"As10": 2.556, "As9": 2.556, "In5": 2.825}, "bond_angles_degrees": [92.8, 99.4, 103.1], "iao_charge": 0.01}, {"atom": "In5", "bonds_angstrom": {"O125": 2.117, "As12": 2.739, "As13": 2.773, "Ge263": 2.825}, "bond_angles_degrees": [94.8, 102.5, 106.6, 109.2, 110.9, 127.6], "iao_charge": 0.5, "iao_charge_in_the_clean_stack": 0.8}, {"atom": "O120", "bonds_angstrom": {"Al220": 1.72, "Ga8": 1.797}, "bond_angles_degrees": [117.3], "iao_charge": -0.91, "iao_charge_in_the_clean_stack": -0.86}], "new_bonds_angstrom": {"In3–O118": 2.19, "In5–Ge263": 2.83, "As9–Ge263": 2.56, "As10–Ge263": 2.56, "O118–Al225": 2.03}, "broken_bonds_angstrom": {"In5–O120": 3.29}, "largest_move_of_a_host_atom_angstrom": {"within 5 Å": 1.17, "beyond": 0.31}, "localised_orbitals": [{"eV": 0.51, "spin": "both", "filling": 1.0, "share_on_the_near_atoms": 0.68, "largest_shares": {"Ge263": 0.31, "In5": 0.15, "As10": 0.07, "As13": 0.07}}], "included_correction_for_periodic_images_eV": 0.21}], "higher_forms_with_the_passivant": {"charge +2": {"r²SCAN": [{"eV_higher": 0.04, "net_spin_moment_mu_B": 0, "new_bonds_angstrom": {"As9–Ge263": 2.43, "As10–Ge263": 2.7, "O118–Ge263": 1.78, "O121–Ge263": 1.96}, "broken_bonds_angstrom": {"In1–O121": 3.13}}]}, "charge 0": {"r²SCAN": [{"eV_higher": 1.11, "net_spin_moment_mu_B": 0, "new_bonds_angstrom": {"In3–O118": 2.16, "As9–Ge263": 2.47, "As10–Ge263": 2.45, "O118–Al225": 2.15}}]}}, "run_times": ["r²SCAN relaxation in our DFT code, 9 runs (261 to 262 atoms): 120 to 683 s each on 16 vCPUs (AMD EPYC).", "search of the defect's forms with the learned potential PET-MAD, 2 runs (261 atoms): 159 to 259 s each on 16 vCPUs (AMD EPYC).", "r²SCAN single point with a search for lower states in our DFT code, 4 runs (261 to 262 atoms): 112 to 195 s each on 32 vCPUs (AMD EPYC).", "r²SCAN rough single points on the proposed forms in our DFT code, 3 runs (261 atoms): 182 to 464 s each on 16 vCPUs (AMD EPYC, Intel Xeon).", "HSE06 relaxation in our DFT code (262 atoms): 330 s on 32 vCPUs (AMD EPYC).", "HSE06 single point with a search for lower states in our DFT code, 4 runs (261 to 262 atoms): 53 to 74 s each on one H200.", "HSE06 relaxation in our DFT code, 4 runs (261 atoms): 25 to 47 s each on one H200.", "HISS single point with a search for lower states in our DFT code, 3 runs (261 atoms): 65 to 90 s each on one H200.", "HISS single point with a search for lower states in our DFT code, 6 runs (261 to 262 atoms): 71 to 74 s each on one H100.", "TASK single point with a search for lower states in our DFT code, 4 runs (261 to 262 atoms): 115 to 219 s each on 32 vCPUs (AMD EPYC).", "r²SCAN relaxation in our DFT code, 13 runs (261 to 262 atoms): 15 to 33 s each on one H100.", "r²SCAN single point with a search for lower states in our DFT code, 5 runs (261 atoms): 15 to 19 s each on one H100.", "HSE06 relaxation in our DFT code, 5 runs (261 atoms): 22 to 43 s each on one H100.", "HSE06 single point with a search for lower states in our DFT code, 5 runs (261 atoms): 55 to 71 s each on one H100.", "TASK single point with a search for lower states in our DFT code, 5 runs (261 atoms): 16 to 19 s each on one H100."]}